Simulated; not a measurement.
{"formula": "Pd5Cu6Au", "space_group": "Cmmm", "property": "optical response and colour of a metal", "method": {"name": "r²SCAN", "program": "dft", "known_error": "In our tests on 21 metals, its reflectance near 633 nm missed the measured one by 4 percentage points in the median, but by 19 to 28 in copper, TiN and AuAl₂, and in an earlier test by 38 in VN."}, "notes": ["The spectrum is that of independent particles, without local fields or spin–orbit coupling. The free electrons' damping isn't calculated, but taken as 0.1 eV. The transitions between bands are smeared by 0.1 eV, and their lifetimes, which would smooth peaks and dips, are left out.", "A reflectance is a flat surface's at normal incidence, and the colour is that of its mirror reflection in daylight. They and ε are means over polarisations. The film is free-standing and has that mean ε, and the sunlight is AM1.5G. The sphere is far smaller than the wavelength, and a value for a range is a mean over photon energy.", "r²SCAN puts the filled d bands of Cu too high, so any transitions from them begin too low, in a true metal by some tenths of an eV.", "The lowest plasmon is taken as the first energy at which ε₁ rises through zero with an ε₂ under 2, or under 5 if that zero is sharp."], "structure": {"cell": {"a": 4.227, "b": 12.683, "c": 6.001}, "sites": [["Pd", "2a", 0, 0, 0], ["Pd", "4i", 0, 0.3332, 0], ["Pd", "4j", 0, 0.3334, 0.5], ["Cu", "4l", 0, 0.5, 0.2448], ["Cu", "8n", 0, 0.1681, 0.2477], ["Au", "2d", 0, 0, 0.5]], "relaxed_in": "r²SCAN", "starting_structure": "a calculated one from the Open Quantum Materials Database"}, "values": {"unscreened_plasma_energy_of_free_electrons_eV": 5.85, "polarisation_of_plasmon_and_onset": "none, as they are those of the mean ε", "lowest_plasmon_eV": null, "interband_onset_eV": null, "reflectance_percent": {"450 nm": 55, "550 nm": 61, "633 nm": 64, "650 nm": 64}, "permittivity_at_633_nm": {"ε1": -9.4, "ε2": 18}, "interband_ε2": {"0.5 eV": 17, "0.75 eV": 24, "1 eV": 29, "1.25 eV": 32, "1.5 eV": 29, "2 eV": 17, "3 eV": 9.7, "5 eV": 5.9}, "plasmonic_quality_−ε1/ε2_at_633_nm": 0.51, "colour_CIELAB": {"L*": 82, "a*": 0, "b*": 5, "C*": 5}, "sunlight_absorbed_by_an_opaque_piece_percent": 35, "daylight_through_a_10_nm_film_percent": 27, "width_of_hyperbolic_range_eV": 0.0, "absorption_of_a_small_sphere_in_water_um2_per_um3": {"400 to 700 nm": 20, "700 to 1350 nm": 4.6}, "mean_interband_ε2_from_800_to_2500_nm": 28}, "ground_state": {"method": "r²SCAN", "program": "dft", "energy_above_hull_meV_per_atom": 0, "magnetic_order": "none"}, "notes_on_the_results": {"notes": ["The free electrons' plasma energy is 5.85 eV (5.8 along a, 5.9 along b and 5.9 along c). The mean ε₁ first rises through zero at 7.05 eV, but with an ε₂ of 2.7 that is too damped to count as a plasmon. With such a loss a zero counts only if its width is under a fifth of its energy, and this one's width is 4.56 eV. The mean ε has no plasmon up to 24 eV.", "Up to 8 eV, the mean ε₂ of the transitions between bands has a local peak of 32 at 1.3 eV. It is already over 1 at 0.3 eV, the lowest energy that is looked at, so no onset is given.", "The absorption of a small sphere of it in water has no strong, clear peak between 0.5 and 5 eV, but rises to 71 μm² per μm³ by 5 eV. The sphere's plasmon needs ε₁ near −3.5 and a small ε₂."]}, "run_times": {"this_property": ["r²SCAN single point with independent-particle optics (12 atoms, 420 k-points, 190 bands, k·p interpolation between the k-points): 4.9 min on 4 vCPUs (AMD EPYC)."]}}